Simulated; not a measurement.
{"formula": "CrRu6Ga5", "space_group": "Immm", "property": "electric field gradients and quadrupole couplings", "method": {"name": "r²SCAN", "program": "dft", "known_error": "In our tests on 74 crystals, none a known magnet or with a U, 83 quadrupole couplings lay typically 10% from the measured ones, but small ones can be far off, and in four salts with nearly degenerate d orbitals Fe's Mössbauer splittings were mostly 1.6 to 3 times too large."}, "notes": ["The gradients are for atoms at rest. Vzz is the tensor's principal value of largest size. A coupling is the size of eQVzz/h, for the isotope's tabulated quadrupole moment Q (Stone, IAEA, INDC(NDS)-0833, 2021). A site's number counts its element's sites in the structure's order.", "The gradients are those of the magnetic state, whose order, uneven filling of the orbitals or slight distortion can give a site a gradient or an asymmetry that the structure's symmetry forbids. Where it makes a site's atoms differ, the largest is given. An NQR line leaves out the hyperfine field of that order, which would split it.", "The remaining notes are on the crystal's structure and ground state.", "r²SCAN can give a metal moments that are too large, or that the real one lacks, and can choose the wrong order."], "caution": "Some of these results are doubtful; see the notes after them.", "values": {"sites": {"Cr": {"Vzz_1e21_V_per_m2": -0.56, "asymmetry": 0.68, "isotope": "53Cr", "quadrupole_coupling_size_MHz": 2.05, "highest_NQR_line_MHz": 1.1}, "Ru1": {"Vzz_1e21_V_per_m2": 1.62, "asymmetry": 0.32, "isotope": "101Ru", "quadrupole_coupling_size_MHz": 18.0, "highest_NQR_line_MHz": 5.29}, "Ru2": {"Vzz_1e21_V_per_m2": 1.13, "asymmetry": 0.02, "isotope": "101Ru", "quadrupole_coupling_size_MHz": 12.5, "highest_NQR_line_MHz": 3.76}, "Ga1": {"Vzz_1e21_V_per_m2": -1.71, "asymmetry": 0.25, "Vzz_axis": "along b", "isotope": "69Ga", "quadrupole_coupling_size_MHz": 7.07, "highest_NQR_line_MHz": 3.57}, "Ga2": {"Vzz_1e21_V_per_m2": -0.32, "asymmetry": 0.48, "Vzz_axis": "along c", "isotope": "69Ga", "quadrupole_coupling_size_MHz": 1.33, "highest_NQR_line_MHz": 0.692}, "Ga3": {"Vzz_1e21_V_per_m2": 0.92, "asymmetry": 0.37, "Vzz_axis": "along b", "isotope": "69Ga", "quadrupole_coupling_size_MHz": 3.8, "highest_NQR_line_MHz": 1.94}}}, "structure": {"cell": {"a": 4.246, "b": 5.993, "c": 12.712}, "sites": [["Cr", "2a", 0, 0, 0], ["Ru", "4h", 0, 0.2427, 0.5], ["Ru", "8l", 0, 0.2533, 0.1683], ["Ga", "2d", 0.5, 0, 0.5], ["Ga", "4i", 0, 0, 0.3315], ["Ga", "4j", 0.5, 0, 0.159]], "relaxed_in": "r²SCAN", "starting_structure": "a guess, made by putting other elements into another crystal's structure, and relaxing or resizing it with learned potentials"}, "ground_state": {"method": "r²SCAN", "program": "dft", "energy_above_hull_meV_per_atom": 0, "magnetic_order": "ferromagnetic"}, "notes_on_the_results": {"notes": ["By Löwdin's projections, Ga1's p orbital along the axis of Vzz holds 0.81 electrons, and the two across it 0.72 each on average; Ga2's p orbital along the axis of Vzz holds 0.74 electrons, and the two across it 0.73 each on average; Ga3's p orbital along the axis of Vzz holds 0.71 electrons, and the two across it 0.76 each on average. These counts move charge from anions to cations, so they compare only between sites with like neighbours, and to about 0.03 electron. In our tests an imbalance of under 0.2 electron followed the gradient poorly.", "At Cr, Ru1 and Ru2, a coarser mesh of k-points may change the gradient by up to a quarter, or by 0.04 × 10²¹ V/m² where it is small."]}, "run_times": {"this_property": ["r²SCAN single point with electric field gradients, 2 runs (12 atoms, spin-polarised): 47 s (540 k-points) and 75 s (1,125 k-points) on 16 vCPUs (AMD EPYC).", "r²SCAN single point (12 atoms, 576 k-points, spin-polarised): 34 s on 16 vCPUs (AMD EPYC).", "Together these used 42 vCPU-minutes."]}}